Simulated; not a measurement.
{"formula": "MgNiTiO(PO4)2", "space_group": "Pnma", "property": "refractive index and optical absorption", "method": {"name": "r²SCAN+U by independent particles, moved to HSE06's gap, without excitons, local fields, phonons or spin–orbit coupling", "program": "dft", "known_error": "We have no test on magnets, and in our tests on 54 other crystals with direct gaps over 1.2 eV, it missed the refractive index measured below the gap by 3% on average."}, "notes": ["In a magnet one shift for all transitions is crude, and those within an ion's own shell, which colour many such crystals, are missing.", "The onsets share the error of HSE06's gap. In our tests on 44 magnetic insulators of 3d metals, HSE06 missed the measured gap, mostly an edge of absorption, by 0.7 eV on average, and was usually too wide.", "The remaining notes are on the crystal's structure and ground state.", "In our tests on oxides of divalent Mn or Ni, the gap in r²SCAN with a U was mostly too narrow, by up to 1.8 eV.", "r²SCAN+U can choose the wrong magnetic order, or give one to a crystal that really has none."], "caution": "The crystal's structure or ground state is in some doubt; see the notes after the results.", "values": {"refractive_index_at_long_wavelengths": 1.78, "electronic_permittivity": 3.17, "refractive_index_at_589_nm": 1.81, "refractive_index_at_589_nm_by_polarisation": {"along a": 1.83, "along b": 1.78, "along c": 1.82}, "birefringence_at_long_wavelengths": 0.043, "birefringence_at_589_nm": 0.049, "abbe_number": 35, "onset_of_direct_absorption_at_1_per_μm_eV": 4.63, "onset_above_band_gap_eV": 0.08, "onset_of_direct_absorption_at_10_per_μm_eV": 5.11, "direct_absorption_at_589_nm_per_μm": 0, "efficiency_of_an_ideal_solar_cell_0.5_μm_thick_by_direct_absorption_percent": 0.0}, "structure": {"cell": {"a": 14.089, "b": 6.283, "c": 7.351}, "sites": [["Mg", "4c", 0.1905, 0.25, 0.0444], ["Ni", "4a", 0, 0, 0], ["Ti", "4c", 0.1181, 0.25, 0.6424], ["P", "4c", 0.3086, 0.25, 0.6229], ["P", "4c", 0.4287, 0.25, 0.142], ["O", "4c", 0.0058, 0.25, 0.5052], ["O", "4c", 0.0683, 0.25, 0.8689], ["O", "4c", 0.2328, 0.25, 0.4717], ["O", "4c", 0.2461, 0.25, 0.7967], ["O", "4c", 0.4759, 0.25, 0.3288], ["O", "8d", 0.1329, 0.5433, 0.1162], ["O", "8d", 0.1368, 0.5581, 0.6191]], "relaxed_in": "r²SCAN+U (U = 2.4 eV on Ni and 1.4 eV on Ti)", "starting_structure": "a calculated one from the Materials Project"}, "ground_state": {"method": "r²SCAN+U", "program": "dft", "energy_above_hull_meV_per_atom": 37, "magnetic_order": "ferromagnetic", "kind_of_order_is_decided_in_this_method": false}, "notes_on_the_results": {"notes": ["Every transition is moved up by 1.14 eV, which makes the least direct gap 4.59 eV, as in HSE06. The band gap in HSE06 is 4.54 eV, and without phonons nothing is absorbed between the two.", "The transition across r²SCAN+U's least direct gap, at Γ, is forbidden or nearly so: its Kane energy 2|p|²/m is under 0.01 eV. The first transition at that point whose mean Kane energy is 1 eV or more lies 1.16 eV higher.", "Some polarisation reaches 1 per μm at 4.61 eV, and at 4.88 eV all of them do, a spread of 0.27 eV. By axis, it is first reached at 4.61 eV along a, 4.88 eV along b and 4.64 eV along c. In between, the strongest absorption falls back to 1.1 per μm, at 4.80 eV.", "Up to 12 eV, the mean ε₂, smoothed by 0.1 eV, has peaks of 2.5 at 5.9 eV and 2.3 at 8.2 eV.", "The remaining notes are on the crystal's structure and ground state.", "The crystal's relaxation moved far from the starting structure.", "The magnetic order is undecided, since the lowest states are too close to rank with confidence."]}, "run_times": {"this_property": ["HSE06 single point with band energies (56 atoms, 8 k-points, bands at 5 k-points, spin-polarised): 66 s on 32 vCPUs (AMD EPYC).", "r²SCAN+U single point with independent-particle optics (56 atoms, 64 k-points, 400 bands, k·p interpolation between the k-points, spin-polarised): 5.0 min on 16 vCPUs (Intel Xeon).", "r²SCAN+U single point with independent-particle optics (56 atoms, 64 k-points, 1 k-point for the optics, 122 empty bands, spin-polarised): 2.0 min on 16 vCPUs (AMD EPYC).", "Together these used 2.4 vCPU-hours."]}}